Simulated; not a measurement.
{"formula": "PdIr2S4", "space_group": "Pnma", "property": "band gap", "method": {"name": "HSE06, without phonons or spin–orbit coupling, but for the values that name the coupling", "program": "dft", "known_error": "In our tests on nine compounds of Pd, Pt or Ir without moments, none an oxide, fluoride or chloride, HSE06 missed the measured gap by 0.3 eV on average, either way."}, "notes": ["In our tests on eight semiconductors of Ru or Ir, HSE06's gaps were 0.3 eV wider than measured on average, and r²SCAN's were the nearer in six.", "HSE06's band edges were sought on its k-mesh, at points where the ground state's bands lie at or near their edges, and where its own levels pointed to a narrower gap. So a place that symmetry doesn't fix is usually taken from those bands, and is only rough.", "The change that spin–orbit coupling makes to the gap is from HSE06 made self-consistent with it.", "Coordinates of k are in the reciprocal axes of the conventional cell."], "values": {"band_gap_eV": 1.22, "gap_type": "indirect", "valence_top_at": "near k = (0, 0.17, 0.41)", "conduction_bottom_at": "near k = (0, 0.36, 0)", "least_direct_gap_eV": 1.47, "least_direct_gap_at": "near k = (0, 0.36, 0)", "band_gap_with_spin_orbit_eV": 1.18, "least_direct_gap_with_spin_orbit_eV": 1.44}, "structure": {"cell": {"a": 11.812, "b": 3.594, "c": 11.411}, "sites": [["Pd", "4c", 0.1221, 0.25, 0.0664], ["Ir", "4c", 0.1049, 0.25, 0.4164], ["Ir", "4c", 0.1576, 0.25, 0.7789], ["S", "4c", 0.0288, 0.25, 0.6112], ["S", "4c", 0.2159, 0.25, 0.2349], ["S", "4c", 0.2747, 0.25, 0.9456], ["S", "4c", 0.4403, 0.25, 0.3678]], "relaxed_in": "r²SCAN", "starting_structure": "a calculated one from the Alexandria database"}, "ground_state": {"method": "r²SCAN", "program": "dft", "energy_above_hull_meV_per_atom": 49, "band_gap_eV": 0.5, "band_gap_with_spin_orbit_eV": 0.47, "magnetic_order": "none"}, "run_times": {"this_property": ["HSE06 single point with band energies (28 atoms, 32 k-points, bands at 5 k-points): 60 s on 32 vCPUs (Intel Xeon).", "HSE06 single point with band energies (28 atoms, 10 k-points, bands at 2 k-points): 19 s on 16 vCPUs (AMD EPYC).", "HSE06+SOC single point with band energies (28 atoms, 10 k-points, bands at 2 k-points): 2.7 min on 32 vCPUs (Intel Xeon).", "Together these used 2.1 vCPU-hours."]}}